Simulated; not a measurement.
{"formula": "AlPO4", "space_group": "P2_1", "property": "lattice thermal conductivity", "of": {"temperature_K": 600}, "method": {"name": "the phonons' Boltzmann equation by relaxation times, with three-phonon and isotope scattering, and wave-like tunnelling between branches, on forces from r²SCAN", "program": "The DFT code and phono3py 4.13, with our own scripts for the force constants", "known_error": "In our tests near 300 K, some in PBEsol, crystals that were too anharmonic for this method or had imaginary modes came out at 0.3 to 4 times the measured value."}, "notes": ["An element's sites are numbered in the order in which the structure lists them.", "Wavevectors q are in the reciprocal axes of the conventional cell.", "The remaining notes are on the crystal's structure and ground state.", "A real form can lie above another if it is made at high pressure or temperature. DFT can also misrank two forms, as r²SCAN puts rutile above anatase, and hcp Co above bcc.", "The gap in r²SCAN is typically 20 to 30% too narrow, by our tests."], "caution": "Some of these results are doubtful; see the notes after them.", "values": {"conductivity_W_per_m_K": null}, "structure": {"cell": {"a": 5.091, "b": 8.316, "c": 4.984, "beta": 119.2}, "sites": [["Al", "2a", 0.1709, 0, 0.4251], ["P", "2a", 0.1738, 0.3741, 0.247], ["O", "2a", -0.0557, 0.3855, 0.9057], ["O", "2a", 0.0805, 0.482, 0.4346], ["O", "2a", 0.1923, 0.2005, 0.3494], ["O", "2a", 0.52, 0.9296, 0.7043]], "relaxed_in": "r²SCAN", "starting_structure": "a measured one from the Crystallography Open Database"}, "ground_state": {"method": "r²SCAN", "program": "dft", "energy_above_hull_meV_per_atom": 10, "magnetic_order": "none"}, "notes_on_the_results": {"notes": ["The conductivity isn't settled, since the fitted force constants give imaginary phonons, among them one of 21i cm⁻¹ at q = (1/2, 5/12, 0) (in the Brillouin zone of P2_1), with 72% of its kinetic energy on O (34% on O3 and 18% on O4), 14% on P and 14% on Al, so the crystal may be unstable at 0 K in this method, though the error from the fit or the k-points can be as large in a soft mode.", "With the imaginary modes simply left out, phono3py gives 1.9 W/(m K) at 600 K, as a mean over directions, with principal values from 1.6 to 2.2. That is by relaxation times and tunnelling, and without four-phonon scattering. It may be far off, and counts as no value. In our test in DFT, five real crystals with modes of up to 110i cm⁻¹ came out at 0.3 to 1.9 times their measured conductivities.", "Its harmonic spectrum, by frozen waves, leaves it unsettled whether any mode is imaginary. The lowest came out at 9i cm⁻¹ at q = (0, 0, 1/5).", "The remaining notes are on the crystal's structure and ground state.", "The crystal's relaxation moved far from the starting structure.", "The crystal lies 10 meV per atom above another structure of this formula, a measured one (COD 9010367) in space group P3_121."]}, "run_times": {"this_property": ["Drawing of randomly displaced supercells: 2 s on 4 vCPUs (AMD EPYC).", "r²SCAN single point, 87 runs: from 5 s (36 atoms, 6 k-points) to 49 s (60 atoms, 2×2×2 k-mesh) on 4 vCPUs, summing to 21 min.", "r²SCAN single point, 59 runs: from 4 s to 13 s (both of those: 48 atoms, 2×2×2 k-mesh) on 16 vCPUs (AMD EPYC), summing to 7.2 min.", "r²SCAN DFPT permittivity and Born charges with their ground state (12 atoms, 48 k-points, further k-points of its own for the field's response): 11 s on 16 vCPUs (AMD EPYC).", "phono3py, harmonic phonons, after a fit of force constants to given forces (12 atoms, 693 q-points): 2.7 min on 16 vCPUs (AMD EPYC).", "phono3py, phonon Boltzmann transport by relaxation times with three-phonon scattering, after a fit of force constants to given forces (12 atoms, 693 q-points): 5.3 min on 16 vCPUs (AMD EPYC).", "Together these used 5.5 vCPU-hours."]}}